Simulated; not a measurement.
{"material": "amorphous SiO₂/largely crystalline HfO₂ with an oxide layer of 50% V and 50% W", "family": "dipole layers between amorphous silica and largely crystalline hafnia", "design": {"dopant": "V", "codopant": "W", "share": 50}, "added_cations_1e14_per_cm2": {"V": 3.63, "W": 3.63}, "method": "Learned potentials made this structure. NEP89 quenched the two films, and PET-MAD relaxed them, and then, with every mass set to 25 u, melted the middle of the stack at 5000 K, held it at 3200 K for 4.5 ps, cooled it to 1400 K in 9 ps and then to 100 K, and relaxed it. r²SCAN at 500 eV (PAW, Γ point, dipole correction) then relaxed it for up to 12 steps, towards 0.12 eV/Å. Atoms tagged 0 stayed where the potentials put them, and those tagged 2 moved as one body. The undoped stacks' and crystalline oxides' values were calculated beforehand in the DFT code, with the same PAW files. A threshold shift is the vacuum step of a blank, which is the same stack with a layer of HfO₂, less this stack's. Each film's order is measured by the strongest Bragg peak of its outermost 12 cations, which is 1 in a perfect crystal. With only that many atoms, even a glass has a sizeable peak by chance. They are mostly atoms that are held during the melt, so either film can be less ordered nearer the layer. A cell counts only if a chain of bonds to oxygen joins the silica to the hafnia. By our own rule, a bond is within 1.25 times the sum of two covalent radii, or 3.1 Å for Ag, Cd, Hg, Tl, Pb, Bi and Po. This test wasn't applied to the blank's cells, or to those of the check against measurements.", "check_against_measurements": "This method missed its check: for six elements, differences between mean shifts were 0.32 V off, where 0.25 was allowed and predicting no change gives 0.44. That supports a large change's direction, and not its size. The other quantities are unchecked. No measured shift was compared for V. No measured shift was compared for W.", "limits": "There is no silicon channel, gate metal or fixed charge, and the layer was put at the interface by hand. The potentials have no explicit long-range electrostatics. PET-MAD's energies favour large dipoles more than r²SCAN's do, so it probably exaggerates differences between layers. The slab's free faces can set its gap. The melt's height is fixed by an assumed volume for each oxide, which the added thickness mostly repeats.", "zero_of_the_shifts": "The blank only adds HfO₂ to HfO₂, which should shift nothing, yet its vacuum step lies 0.26 ± 0.05 V from that of the stack with no layer, for an unknown cause. So the zero of these shifts is unsure by about that much, and those from the blank were mostly more negative than the measured ones. This layer's mean shift is negative from the blank and positive from the stack with no layer, so the calculation doesn't show which way it moves a threshold.", "threshold_shift_of_all_cells_V": {"mean": -0.227, "standard_error": 0.069, "cells": 107, "mean_from_the_stack_with_no_layer": 0.031}, "r2SCAN": {"vacuum_step_hafnia_less_silica_eV": -1.265, "slab_gap_eV": 1.739, "highest_filled_state_shares": {"O": 0.95, "Si": 0.0, "Hf": 0.05, "V": 0.0, "W": 0.0}, "lowest_empty_state_shares": {"O": 0.25, "Si": 0.0, "Hf": 0.02, "V": 0.73, "W": 0.0}, "threshold_shift_V": 0.468, "largest_force_left_eV_per_angstrom": 0.078, "dopants": {"V": {"effective_coordination_number": 4.34, "oxygen_bond_angstrom": 1.762, "share_of_its_oxygens_on_Si": 0.06, "share_of_its_oxygens_on_Hf": 0.44}, "W": {"effective_coordination_number": 4.18, "oxygen_bond_angstrom": 1.815, "share_of_its_oxygens_on_Si": 0.05, "share_of_its_oxygens_on_Hf": 0.53}}, "strongest_Bragg_peak_of_the_outermost": {"Hf": 1.0, "Si": 0.59}, "fewest_bonds_to_cut_to_part_the_films": 2, "Si_O_Si_bridges": 47, "oxygens_on_one_Si": 2, "O_O_bonds": 0}, "structure_from_the_learned_potentials": {"cell_angstrom": [10.5, 10.5, 30.0], "elements": "O Si O O Si O O O Si O O O Si Si O O Si O O Si Si Si O O O O O O O Si Si O O Si O Si Si O Si O O O O O O O Si O O Si O Si O Si O Si O O O Si O O O Si O O Si Si O O O O O O Hf O O Hf O Hf O Hf O O Hf O O O O O O Hf O O Hf Hf O O Hf O Hf O O O O O O Hf Hf Hf O Hf O Hf Hf O Hf O O O O Hf O O O Hf Hf O O Hf O O O Hf O O Hf O O O Hf O O O O O V O O O O W O O O V O W O O O O O O O W O V O O O W O V", "tags": "111010011110011110000000011011011100110100001000111110100110100100001011222122221211212122112121111122112111112221121122112212211222121112221221111111111111111111111111111111", "positions_angstrom": [[0.271, 8.704, 12.123], [9.694, 9.829, 11.741], [6.004, 6.219, 8.908], [5.727, 4.44, 7.148], [2.874, 8.075, 10.856], [9.86, 3.636, 5.749], [4.069, 10.345, 7.487], [7.716, 7.896, 10.372], [0.745, 1.84, 11.671], [6.809, 3.85, 9.5], [6.765, 5.849, 14.678], [3.89, 1.062, 5.145], [5.192, 7.603, 5.933], [6.058, 1.034, 10.698], [0.89, 5.007, 9.885], [3.253, 5.69, 8.876], [1.698, 6.144, 9.054], [2.062, 2.992, 5.497], [9.553, 6.292, 5.907], [6.739, 4.906, 8.306], [4.602, 10.347, 5.942], [10.162, 10.208, 6.374], [0.714, 2.523, 7.685], [4.682, 3.587, 5.06], [3.867, 2.398, 7.403], [8.267, 9.522, 12.414], [2.23, 1.431, 12.12], [0.279, 1.008, 5.577], [8.88, 2.254, 8.954], [8.552, 8.702, 9.208], [3.622, 2.554, 5.784], [1.722, 7.629, 9.767], [4.754, 1.271, 11.64], [7.087, 8.8, 11.581], [6.201, 0.14, 6.11], [4.479, 6.776, 8.776], [0.818, 7.273, 12.637], [0.623, 1.618, 10.08], [4.22, 1.172, 8.429], [3.138, 1.069, 9.613], [7.399, 4.626, 5.172], [4.439, 8.884, 5.235], [8.222, 4.952, 7.62], [5.248, 6.187, 5.138], [5.664, 1.323, 9.137], [1.017, 6.368, 7.614], [5.783, 4.693, 5.556], [9.318, 7.638, 8.242], [10.46, 6.015, 12.059], [10.488, 4.655, 11.196], [3.047, 9.606, 11.305], [3.307, 0.698, 11.187], [10.166, 0.788, 12.268], [8.778, 4.847, 6.073], [6.274, 9.95, 10.822], [7.301, 9.563, 6.612], [8.658, 9.953, 5.833], [0.575, 3.4, 12.051], [2.385, 7.228, 12.171], [10.303, 7.266, 6.998], [7.355, 1.928, 11.079], [10.142, 0.188, 7.929], [4.367, 7.405, 7.303], [8.055, 3.038, 10.105], [7.586, 9.566, 8.215], [0.325, 8.695, 6.344], [10.347, 1.604, 8.696], [0.586, 2.57, 6.069], [8.997, 4.143, 10.817], [6.732, 8.081, 6.21], [9.468, 9.713, 10.123], [4.275, 7.712, 10.097], [8.744, 9.372, 22.925], [5.244, 6.65, 23.124], [1.745, 8.124, 24.51], [5.092, 2.206, 19.488], [3.486, 1.728, 24.934], [10.491, 0.287, 23.404], [5.237, 4.12, 22.928], [10.491, 5.536, 23.411], [10.424, 5.286, 21.292], [5.246, 8.123, 24.515], [3.555, 5.125, 21.283], [5.728, 8.395, 15.894], [6.992, 0.286, 23.411], [3.432, 7.96, 20.695], [6.99, 1.725, 24.939], [5.351, 10.318, 19.106], [10.494, 9.419, 24.877], [1.742, 6.649, 23.122], [6.965, 7.916, 21.098], [8.753, 3.882, 20.852], [1.741, 1.4, 23.118], [8.763, 5.252, 19.371], [8.738, 2.872, 24.515], [1.798, 9.261, 20.747], [1.818, 0.828, 20.153], [0.575, 0.517, 17.751], [7.048, 6.49, 19.599], [6.167, 8.019, 12.661], [1.739, 2.871, 24.511], [6.997, 9.419, 24.887], [10.433, 2.738, 21.198], [1.769, 5.8, 19.685], [3.494, 6.98, 24.934], [6.922, 10.475, 21.202], [3.763, 0.012, 21.228], [6.966, 1.203, 19.388], [4.46, 9.064, 17.483], [3.652, 6.4, 19.236], [10.491, 1.725, 24.935], [3.492, 5.536, 23.409], [8.743, 6.65, 23.123], [5.299, 9.045, 20.78], [10.431, 1.355, 19.699], [8.741, 1.402, 23.122], [1.7, 4.073, 20.827], [2.595, 9.537, 16.216], [3.496, 9.422, 24.886], [10.495, 6.977, 24.938], [10.383, 10.478, 21.27], [8.733, 9.156, 20.816], [5.249, 9.37, 22.929], [5.242, 1.398, 23.125], [7.014, 5.219, 21.287], [8.745, 8.123, 24.512], [6.991, 5.535, 23.412], [0.051, 8.019, 21.148], [3.273, 2.68, 20.771], [3.491, 0.286, 23.408], [6.982, 4.168, 24.889], [1.748, 9.371, 22.924], [8.323, 8.201, 14.627], [5.238, 2.874, 24.514], [8.731, 0.149, 19.375], [5.436, 7.797, 19.017], [5.183, 3.82, 20.817], [8.733, 4.122, 22.931], [6.996, 6.976, 24.94], [1.739, 4.12, 22.928], [10.385, 6.637, 19.671], [10.484, 4.168, 24.885], [3.487, 4.171, 24.886], [7.1, 2.71, 20.757], [0.564, 7.25, 14.225], [6.346, 1.65, 14.559], [9.649, 7.525, 15.267], [9.076, 2.744, 18.904], [2.946, 9.869, 18.73], [3.892, 2.836, 15.846], [8.731, 3.828, 16.594], [1.315, 9.439, 17.426], [4.795, 0.35, 16.422], [5.338, 5.205, 19.376], [1.002, 8.379, 18.968], [2.74, 3.195, 17.085], [8.692, 7.784, 19.28], [5.629, 1.901, 16.077], [0.139, 5.586, 17.718], [0.96, 3.279, 16.454], [3.303, 7.439, 17.614], [0.985, 3.269, 18.995], [7.06, 6.078, 17.448], [10.45, 8.579, 16.551], [4.281, 6.84, 14.248], [5.866, 7.395, 14.407], [6.888, 1.604, 17.388], [3.607, 1.132, 19.707], [3.242, 4.555, 17.834], [6.187, 3.876, 16.321], [3.015, 1.852, 18.081], [10.217, 3.89, 17.653], [9.081, 6.04, 15.694], [7.384, 5.052, 16.222]]}, "structure_after_r2SCAN": {"cell_angstrom": [10.5, 10.5, 30.0], "elements": "O Si O O Si O O O Si O O O Si Si O O Si O O Si Si Si O O O O O O O Si Si O O Si O Si Si O Si O O O O O O O Si O O Si O Si O Si O Si O O O Si O O O Si O O Si Si O O O O O O Hf O O Hf O Hf O Hf O O Hf O O O O O O Hf O O Hf Hf O O Hf O Hf O O O O O O Hf Hf Hf O Hf O Hf Hf O Hf O O O O Hf O O O Hf Hf O O Hf O O O Hf O O Hf O O O Hf O O O O O V O O O O W O O O V O W O O O O O O O W O V O O O W O V", "tags": "111010011110011110000000011011011100110100001000111110100110100100001011222122221211212122112121111122112111112221121122112212211222121112221221111111111111111111111111111111", "positions_angstrom": [[0.373, 8.645, 12.195], [9.759, 9.732, 11.791], [6.003, 6.213, 8.912], [5.727, 4.44, 7.148], [2.889, 8.077, 10.827], [9.86, 3.636, 5.749], [4.069, 10.345, 7.487], [7.71, 7.868, 10.372], [0.731, 1.801, 11.679], [6.792, 3.825, 9.483], [7.13, 5.425, 14.78], [3.89, 1.062, 5.145], [5.192, 7.603, 5.933], [6.07, 0.954, 10.744], [0.884, 4.984, 9.867], [3.256, 5.69, 8.889], [1.696, 6.133, 9.053], [2.062, 2.992, 5.497], [9.553, 6.292, 5.907], [6.739, 4.906, 8.306], [4.602, 10.347, 5.942], [10.162, 10.208, 6.374], [0.714, 2.523, 7.685], [4.682, 3.587, 5.06], [3.867, 2.398, 7.403], [8.381, 9.334, 12.516], [2.228, 1.43, 12.12], [0.279, 1.008, 5.577], [8.875, 2.243, 8.949], [8.547, 8.689, 9.219], [3.622, 2.554, 5.784], [1.717, 7.618, 9.767], [4.75, 1.244, 11.646], [7.162, 8.678, 11.685], [6.201, 0.14, 6.11], [4.479, 6.776, 8.776], [0.927, 7.192, 12.633], [0.606, 1.585, 10.088], [4.22, 1.172, 8.429], [3.132, 1.106, 9.61], [7.399, 4.626, 5.172], [4.439, 8.884, 5.235], [8.222, 4.952, 7.62], [5.248, 6.187, 5.138], [5.665, 1.195, 9.172], [1.017, 6.368, 7.614], [5.783, 4.693, 5.556], [9.318, 7.638, 8.242], [10.493, 5.994, 12.041], [10.48, 4.631, 11.176], [3.018, 9.612, 11.275], [3.298, 0.702, 11.176], [10.19, 0.717, 12.288], [8.778, 4.847, 6.073], [6.324, 9.895, 11.05], [7.301, 9.563, 6.612], [8.658, 9.953, 5.833], [0.544, 3.367, 12.033], [2.483, 7.174, 12.131], [10.303, 7.266, 6.998], [7.351, 1.899, 11.074], [10.142, 0.188, 7.929], [4.367, 7.405, 7.303], [8.036, 3.017, 10.097], [7.586, 9.566, 8.215], [0.325, 8.695, 6.344], [10.347, 1.604, 8.696], [0.586, 2.57, 6.069], [8.979, 4.136, 10.802], [6.732, 8.081, 6.21], [9.49, 9.647, 10.172], [4.29, 7.748, 10.066], [9.164, 8.657, 23.143], [5.665, 5.934, 23.342], [2.166, 7.408, 24.728], [5.511, 1.51, 19.753], [3.907, 1.013, 25.152], [10.911, -0.428, 23.622], [5.658, 3.405, 23.145], [10.912, 4.821, 23.628], [10.829, 4.6, 21.501], [5.667, 7.408, 24.732], [3.989, 4.447, 21.493], [5.93, 7.782, 15.962], [7.413, -0.43, 23.629], [3.86, 7.291, 20.909], [7.41, 1.01, 25.157], [5.786, 9.64, 19.32], [10.915, 8.704, 25.095], [2.163, 5.934, 23.34], [7.373, 7.216, 21.296], [9.177, 3.214, 21.06], [2.161, 0.684, 23.336], [9.178, 4.577, 19.563], [9.159, 2.157, 24.733], [2.205, 8.588, 20.981], [2.228, 0.129, 20.388], [1.01, -0.181, 17.963], [7.464, 5.811, 19.785], [6.386, 7.743, 12.77], [2.159, 2.156, 24.729], [7.418, 8.704, 25.105], [10.856, 2.059, 21.383], [2.188, 5.149, 19.929], [3.914, 6.264, 25.152], [7.34, 9.78, 21.421], [4.192, -0.664, 21.442], [7.384, 0.527, 19.608], [4.871, 8.425, 17.689], [4.061, 5.737, 19.442], [10.911, 1.009, 25.153], [3.912, 4.821, 23.627], [9.164, 5.935, 23.341], [5.719, 8.352, 20.997], [10.871, 0.68, 19.895], [9.162, 0.687, 23.339], [2.115, 3.394, 21.028], [3.033, 8.919, 16.435], [3.917, 8.706, 25.103], [10.916, 6.262, 25.156], [10.802, 9.793, 21.482], [9.152, 8.478, 21.032], [5.67, 8.655, 23.147], [5.663, 0.683, 23.343], [7.429, 4.529, 21.488], [9.166, 7.408, 24.729], [7.412, 4.82, 23.63], [0.46, 7.334, 21.379], [3.669, 2.016, 20.962], [3.912, -0.43, 23.626], [7.402, 3.452, 25.106], [2.169, 8.655, 23.142], [8.692, 7.793, 14.879], [5.659, 2.158, 24.731], [9.151, -0.505, 19.598], [5.851, 7.122, 19.196], [5.6, 3.153, 21.033], [9.153, 3.407, 23.148], [7.416, 6.26, 25.157], [2.159, 3.405, 23.146], [10.806, 5.969, 19.891], [10.904, 3.452, 25.102], [3.908, 3.455, 25.103], [7.539, 2.029, 20.953], [0.835, 7.025, 14.23], [6.762, 0.931, 14.801], [10.011, 7.029, 15.401], [9.542, 2.102, 19.069], [3.383, 9.218, 18.957], [4.3, 2.2, 16.13], [9.182, 3.293, 16.729], [1.755, 8.744, 17.639], [5.238, -0.241, 16.728], [5.76, 4.525, 19.572], [1.422, 7.735, 19.21], [3.119, 2.549, 17.348], [9.11, 7.118, 19.5], [6.056, 1.296, 16.301], [0.557, 4.956, 17.93], [1.387, 2.646, 16.657], [3.652, 6.829, 17.857], [1.45, 2.62, 19.173], [7.528, 5.444, 17.581], [10.883, 7.889, 16.772], [4.588, 6.209, 14.193], [6.117, 6.881, 14.432], [7.295, 1.091, 17.644], [4.032, 0.439, 19.907], [3.626, 3.922, 18.074], [6.671, 3.296, 16.309], [3.443, 1.185, 18.339], [10.609, 3.263, 17.846], [9.502, 5.467, 15.682], [7.83, 4.519, 16.27]]}, "notes_on_the_results": {"note": "This is one small cell. Its step scatters from cell to cell by 0.6 to 1.2 V, depending on the layer, so only the mean of many is a prediction. A state's shares are as the DFT code divides it among the atoms, and another division would give other shares. In 26 of the 107 cells in the mean, cutting 3 bonds or fewer would part the two films. The other 81 have a mean shift of −0.27 ± 0.08 V."}, "run_times": ["melt and quench of 2 cells with the learned potential PET-MAD, 64 runs (174 atoms): 2,150 to 5,982 s each on 4 vCPUs (AMD EPYC, Intel Xeon).", "r²SCAN relaxation, 128 runs (174 atoms): 134 to 1,128 s each on 16 vCPUs (AMD EPYC, Intel Xeon).", "HSE06 single point (174 atoms): 727 s on 16 vCPUs (AMD EPYC)."]}